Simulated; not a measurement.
{"formula": "YNiO3", "space_group": "P6_3cm", "property": "plasma frequency and Fermi velocity", "method": {"name": "r²SCAN+U (U = 2.4 eV on Ni)", "program": "The DFT code and BoltzTraP2 26.3.1", "known_error": "In our tests on 28 metals, its plasma frequencies missed the measured ones by 13% in the median and were mostly too high, most of all in the magnets Fe and FeSn, at 1.7 and 2.6 times the measured."}, "notes": ["BoltzTraP2 interpolated the bands from 192 irreducible k-points. The sums over the Fermi surface are at 300 K, without spin–orbit coupling. The plasma frequency is Drude's, unscreened. All electrons are taken to have one mean free path λ, which isn't calculated. Correlations that make electrons heavier are left out.", "These figures depend on the U, and this method can leave a real Mott insulator metallic.", "These are the figures of the magnetic order that is given, and can change much with that order.", "The remaining notes are on the crystal's structure and ground state.", "r²SCAN+U can choose the wrong magnetic order, or give one to a crystal that really has none."], "caution": "Some of these results are doubtful; see the notes after them.", "structure": {"cell": {"a": 6.099, "c": 11.31}, "sites": [["Y", "2a", 0, 0, 0], ["Y", "4b", "1/3", "2/3", 0.0426], ["Ni", "6c", 0.3348, 0, 0.275], ["O", "2a", 0, 0, 0.296], ["O", "4b", "1/3", "2/3", 0.258], ["O", "6c", 0.3078, 0, 0.113], ["O", "6c", 0.3576, 0, 0.4373]], "relaxed_in": "r²SCAN+U (U = 2.4 eV on Ni)", "starting_structure": "a calculated one from the Alexandria database"}, "values": {"plasma_frequency_eV": 0.36, "rms_fermi_velocity_1e5_m_per_s": 1.25, "resistivity_times_mean_free_path_1e-16_ohm_m2": 535, "lowest_plasma_frequency_eV": 0.07, "highest_plasma_frequency_eV": 0.44, "resistivity_times_mean_free_path_along_best_axis_1e-16_ohm_m2": 365, "resistivity_times_mean_free_path_along_worst_axis_1e-16_ohm_m2": null}, "ground_state": {"method": "r²SCAN+U", "program": "dft", "energy_above_hull_meV_per_atom": 126, "magnetic_order": "antiferromagnetic", "kind_of_order_is_decided_in_this_method": false}, "notes_on_the_results": {"notes": ["The plasma frequency is 0.44 eV in the ab plane and 0.07 along c, with a root mean square of 0.36. On their own k-mesh, these sums have 0.039 states per eV and atom at the Fermi level.", "The resistivity times λ is 365 × 10⁻¹⁶ Ω m² in the ab plane and 7800 along c, with a harmonic mean of 535. A product of over 999 isn't given as a value, since it is only rough, and the k-mesh's noise can make it far too low.", "A plasma frequency under 0.2 eV may be mostly the k-mesh's noise.", "In this method it has few carriers, whose number rests on a slight overlap of the bands, so these figures are only rough.", "The remaining notes are on the crystal's structure and ground state.", "The crystal lies 126 meV per atom above another structure of this formula, one from the Materials Project in space group Pnma.", "The magnetic order is undecided, since the lowest states are too close to rank with confidence.", "The crystal comes out as a metal with its U, which suits insulators: a U favours moments, and an order of charges or orbitals that would open a gap can be missed."]}, "run_times": {"this_property": ["r²SCAN+U single point with band energies, 5 runs (30 atoms, 320 k-points, spin-polarised): from 59 s (bands at 35 k-points) to 4.5 min (bands at 320 k-points) on 16 vCPUs (AMD EPYC), summing to 13 min.", "BoltzTraP2, band interpolation and Boltzmann transport, 3 runs (30 atoms, 4 bands): from 3 s (35 irreducible k-points) to 3 s (192 irreducible k-points) on 4 vCPUs (AMD EPYC), summing to 9 s.", "Together these used 3.6 vCPU-hours."]}}